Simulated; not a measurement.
{"material": "amorphous SiO₂/largely crystalline HfO₂ with an oxide layer of W", "family": "dipole layers between amorphous silica and largely crystalline hafnia", "design": {"dopant": "W", "codopant": null, "share": 50}, "added_cations_1e14_per_cm2": {"W": 7.26}, "method": "Learned potentials made this structure. NEP89 quenched the two films, and PET-MAD relaxed them, and then, with every mass set to 25 u, melted the middle of the stack at 5000 K, held it at 3200 K for 4.5 ps, cooled it to 1400 K in 9 ps and then to 100 K, and relaxed it. r²SCAN at 500 eV (PAW, Γ point, dipole correction) then relaxed it for up to 12 steps, towards 0.12 eV/Å. Atoms tagged 0 stayed where the potentials put them, and those tagged 2 moved as one body. The undoped stacks' and crystalline oxides' values were calculated beforehand in the DFT code, with the same PAW files. A threshold shift is the vacuum step of a blank, which is the same stack with a layer of HfO₂, less this stack's.", "check_against_measurements": "This method missed its check: for six elements, differences between mean shifts were 0.32 V off, where 0.25 was allowed and predicting no change gives 0.44. That supports a large change's direction, and not its size. The other quantities are unchecked. No measured shift was compared for W.", "limits": "There is no silicon channel, gate metal or fixed charge, and the layer was put at the interface by hand. The potentials have no explicit long-range electrostatics. PET-MAD's energies favour large dipoles more than r²SCAN's do, so it probably exaggerates differences between layers. The slab's free faces can set its gap. The melt's height is fixed by an assumed volume for each oxide, which the added thickness mostly repeats.", "note": "This is one small glass. Its step scatters from glass to glass by 0.6 to 1.2 V, depending on the layer, so only the mean of many is a prediction. A state's shares are as the DFT code divides it among the atoms, and another division would give other shares.", "zero_of_the_shifts": "The blank only adds HfO₂ to HfO₂, which should shift nothing, yet its vacuum step lies 0.26 ± 0.05 V from that of the stack with no layer, for an unknown cause. So the zero of these shifts is unsure by about that much, and those from the blank were mostly more negative than the measured ones. This layer's mean shift is negative from the blank and positive from the stack with no layer, so the calculation doesn't show which way it moves a threshold.", "threshold_shift_of_all_cells_V": {"mean": -0.239, "standard_error": 0.08, "cells": 127, "mean_from_the_stack_with_no_layer": 0.022}, "r2SCAN": {"vacuum_step_hafnia_less_silica_eV": -2.464, "slab_gap_eV": 2.231, "highest_filled_state_shares": {"O": 0.95, "Si": 0.04, "Hf": 0.0, "W": 0.0}, "lowest_empty_state_shares": {"O": 0.38, "Si": 0.0, "Hf": 0.08, "W": 0.54}, "threshold_shift_V": 0.837, "largest_force_left_eV_per_angstrom": 0.078, "dopants": {"W": {"effective_coordination_number": 4.34, "oxygen_bond_angstrom": 1.827, "share_of_its_oxygens_on_Si": 0.14, "share_of_its_oxygens_on_Hf": 0.61}}, "Si_O_Si_bridges": 46, "oxygens_on_one_Si": 5, "O_O_bonds": 0}, "structure_from_the_learned_potentials": {"cell_angstrom": [10.5, 10.5, 31.0], "elements": "O O O Si O Si Si Si O O O O O O Si O Si Si O O O O O O Si O Si O O Si Si Si O Si O O O Si Si O O O O O O O O Si O O O Si O Si O O O O O O Si O Si O Si O Si O Si O Si O O O O O O O Hf O O O O O O Hf Hf Hf O Hf O Hf O O Hf O O O O O O O O O O Hf O O Hf O O O O Hf O Hf Hf O O O O Hf O Hf O O Hf O O O Hf Hf O O Hf Hf Hf Hf O Hf Hf O O Hf O O O O O O O W O W W W W O O O O O W O O O O O O O W O O O W O", "tags": "10100011111111100111100011000101010111110011101110101110000000100111000011211211212212221111122212121121122211221111222221211221111121222221222111111111111111111111111111111111", "positions_angstrom": [[8.754, 7.186, 16.523], [4.009, 0.845, 5.923], [10.445, 2.624, 13.202], [4.506, 9.771, 6.038], [3.148, 3.468, 6.39], [2.521, 4.906, 6.987], [3.21, 5.175, 9.958], [8.919, 2.977, 9.424], [3.479, 2.205, 12.85], [9.45, 6.437, 11.114], [2.426, 4.382, 15.555], [9.353, 0.315, 13.367], [0.429, 4.951, 12.336], [8.694, 8.478, 12.595], [4.336, 3.527, 13.173], [4.399, 2.02, 8.283], [7.486, 9.611, 6.229], [4.047, 2.151, 9.877], [3.313, 4.81, 13.118], [2.808, 1.243, 10.471], [6.869, 10.492, 12.31], [7.993, 0.663, 6.088], [10.472, 0.589, 6.472], [8.596, 8.468, 5.815], [5.566, 0.117, 11.332], [6.825, 7.383, 11.292], [9.773, 7.464, 6.371], [3.448, 8.718, 5.327], [9.188, 4.302, 8.5], [2.944, 0.882, 12.066], [3.411, 1.947, 6.985], [8.43, 7.691, 11.213], [0.634, 7.739, 5.481], [9.917, 3.707, 12.107], [2.069, 1.305, 7.644], [1.507, 0.482, 12.712], [1.43, 7.069, 12.583], [8.088, 9.845, 13.172], [0.637, 6.448, 11.222], [7.508, 2.871, 10.217], [2.666, 6.396, 6.279], [0.243, 10.16, 8.868], [8.811, 8.706, 9.998], [3.7, 3.663, 10.343], [7.508, 9.375, 14.644], [9.349, 5.873, 6.298], [5.779, 9.724, 10.018], [0.254, 1.094, 13.576], [0.797, 7.894, 10.311], [8.902, 1.745, 8.366], [5.33, 1.611, 10.724], [9.834, 4.478, 7.012], [4.252, 6.205, 10.691], [7.001, 3.94, 11.348], [10.044, 3.026, 10.609], [1.863, 9.152, 7.167], [10.144, 7.732, 7.948], [6.03, 9.548, 5.456], [9.42, 3.087, 6.206], [0.948, 4.583, 7.161], [9.185, 1.55, 6.766], [3.348, 5.159, 8.344], [5.804, 6.545, 10.326], [7.209, 9.273, 7.792], [2.166, 7.961, 6.052], [5.734, 3.713, 12.365], [10.294, 8.636, 9.298], [7.052, 1.566, 16.302], [1.078, 0.036, 7.528], [4.611, 9.432, 7.636], [5.838, 8.989, 8.59], [5.655, 7.423, 8.978], [3.02, 9.909, 19.655], [0.654, 2.716, 19.975], [1.681, 4.334, 25.621], [8.726, 2.939, 20.627], [0.9, 8.747, 19.695], [4.12, 0.825, 25.671], [1.983, 9.497, 21.458], [0.613, 4.291, 22.021], [1.716, 2.587, 23.664], [5.791, 9.465, 20.091], [1.68, 0.834, 25.617], [6.933, 7.828, 25.622], [0.56, 0.797, 21.765], [5.558, 4.328, 24.148], [0.309, 4.33, 24.145], [8.226, 6.077, 25.245], [3.315, 2.375, 19.901], [7.059, 2.454, 21.603], [5.253, 0.841, 18.27], [2.012, 6.155, 21.633], [7.508, 7.473, 19.992], [4.123, 4.327, 25.672], [5.557, 0.826, 24.149], [9.37, 0.83, 25.673], [1.953, 9.796, 17.043], [1.718, 9.578, 23.663], [3.013, 4.686, 18.01], [9.373, 4.329, 25.671], [0.65, 6.137, 20.148], [8.322, 7.763, 22.18], [9.689, 2.582, 23.855], [4.749, 3.323, 14.773], [0.657, 1.0, 15.161], [8.224, 9.577, 25.247], [9.694, 9.582, 23.858], [4.441, 2.577, 23.858], [7.292, 9.485, 21.515], [3.096, 0.724, 21.8], [6.968, 6.079, 23.662], [9.692, 6.079, 23.852], [5.562, 5.919, 20.126], [1.976, 2.474, 21.472], [3.052, 7.797, 21.497], [9.654, 1.052, 20.169], [8.223, 2.579, 25.248], [4.442, 9.576, 23.855], [6.969, 9.573, 23.664], [6.932, 4.331, 25.618], [1.682, 7.828, 25.615], [5.799, 7.765, 18.883], [1.719, 6.076, 23.659], [10.076, 4.37, 20.216], [0.514, 7.89, 22.069], [4.443, 6.076, 23.855], [0.307, 0.832, 24.148], [5.766, 0.804, 21.964], [9.046, 9.525, 20.298], [3.135, 4.541, 21.18], [4.539, 0.693, 20.234], [1.139, 5.193, 16.991], [9.374, 7.827, 25.668], [8.242, 0.794, 21.745], [0.31, 7.828, 24.143], [5.561, 7.826, 24.148], [2.974, 6.076, 25.244], [2.972, 2.578, 25.247], [4.122, 7.826, 25.672], [9.648, 7.633, 20.586], [2.974, 9.575, 25.246], [6.966, 2.577, 23.665], [6.93, 0.827, 25.618], [4.315, 4.086, 19.565], [5.858, 7.701, 22.063], [1.449, 7.117, 17.616], [8.62, 5.591, 21.027], [0.329, 0.816, 18.417], [6.321, 4.473, 22.019], [6.64, 6.241, 17.712], [7.62, 3.714, 18.128], [4.138, 4.192, 16.288], [0.462, 3.155, 16.97], [1.931, 5.893, 13.915], [6.655, 1.926, 17.919], [8.088, 8.828, 16.312], [2.199, 8.637, 18.31], [8.328, 4.105, 12.294], [5.799, 2.653, 20.05], [0.532, 5.789, 15.153], [4.79, 5.721, 16.026], [6.728, 8.933, 17.473], [1.097, 1.477, 16.913], [9.808, 5.204, 18.124], [5.191, 3.436, 17.662], [2.869, 7.032, 14.736], [4.174, 10.283, 12.149], [9.339, 9.881, 16.773], [6.573, 5.125, 10.314], [7.958, 4.726, 15.639], [8.065, 5.242, 17.25], [7.963, 1.142, 18.884], [3.886, 7.883, 18.3], [2.775, 1.87, 17.014], [6.9, 6.255, 21.532], [1.696, 5.548, 10.314]]}, "structure_after_r2SCAN": {"cell_angstrom": [10.5, 10.5, 31.0], "elements": "O O O Si O Si Si Si O O O O O O Si O Si Si O O O O O O Si O Si O O Si Si Si O Si O O O Si Si O O O O O O O O Si O O O Si O Si O O O O O O Si O Si O Si O Si O Si O Si O O O O O O O Hf O O O O O O Hf Hf Hf O Hf O Hf O O Hf O O O O O O O O O O Hf O O Hf O O O O Hf O Hf Hf O O O O Hf O Hf O O Hf O O O Hf Hf O O Hf Hf Hf Hf O Hf Hf O O Hf O O O O O O O W O W W W W O O O O O W O O O O O O O W O O O W O", "tags": "10100011111111100111100011000101010111110011101110101110000000100111000011211211212212221111122212121121122211221111222221211221111121222221222111111111111111111111111111111111", "positions_angstrom": [[8.845, 7.383, 16.442], [4.009, 0.845, 5.923], [10.509, 2.72, 13.177], [4.506, 9.771, 6.038], [3.148, 3.468, 6.39], [2.521, 4.906, 6.987], [3.222, 5.198, 9.953], [8.94, 2.978, 9.418], [3.509, 2.268, 12.836], [9.447, 6.486, 11.124], [2.516, 4.607, 15.509], [9.426, 0.404, 13.296], [0.455, 5.03, 12.312], [8.697, 8.546, 12.585], [4.365, 3.596, 13.114], [4.399, 2.02, 8.283], [7.486, 9.611, 6.229], [4.058, 2.182, 9.865], [3.342, 4.879, 13.059], [2.831, 1.27, 10.47], [6.927, 10.593, 12.254], [7.993, 0.663, 6.088], [10.472, 0.589, 6.472], [8.596, 8.468, 5.815], [5.597, 0.165, 11.303], [6.822, 7.41, 11.303], [9.773, 7.464, 6.371], [3.448, 8.718, 5.327], [9.188, 4.302, 8.5], [2.993, 0.932, 12.063], [3.411, 1.947, 6.985], [8.422, 7.733, 11.213], [0.634, 7.739, 5.481], [9.958, 3.777, 12.072], [2.069, 1.305, 7.644], [1.564, 0.54, 12.727], [1.466, 7.158, 12.526], [8.147, 9.955, 13.102], [0.641, 6.485, 11.197], [7.539, 2.885, 10.228], [2.666, 6.396, 6.279], [0.243, 10.16, 8.868], [8.795, 8.735, 9.99], [3.71, 3.688, 10.35], [7.586, 9.567, 14.608], [9.349, 5.873, 6.298], [5.784, 9.737, 10.015], [0.312, 1.193, 13.539], [0.788, 7.915, 10.285], [8.902, 1.745, 8.366], [5.352, 1.655, 10.704], [9.834, 4.478, 7.012], [4.272, 6.213, 10.696], [7.046, 3.978, 11.33], [10.076, 3.055, 10.597], [1.863, 9.152, 7.167], [10.144, 7.732, 7.948], [6.03, 9.548, 5.456], [9.42, 3.087, 6.206], [0.948, 4.583, 7.161], [9.185, 1.55, 6.766], [3.348, 5.159, 8.344], [5.819, 6.559, 10.328], [7.209, 9.273, 7.792], [2.166, 7.961, 6.052], [5.776, 3.76, 12.344], [10.274, 8.65, 9.282], [7.189, 1.825, 16.247], [1.078, 0.036, 7.528], [4.611, 9.432, 7.636], [5.838, 8.989, 8.59], [5.655, 7.423, 8.978], [3.141, 10.159, 19.58], [0.789, 2.991, 19.88], [1.82, 4.59, 25.532], [8.874, 3.19, 20.585], [1.023, 8.997, 19.606], [4.259, 1.081, 25.582], [2.111, 9.751, 21.365], [0.73, 4.559, 21.93], [1.855, 2.843, 23.575], [5.912, 9.716, 20.016], [1.819, 1.09, 25.528], [7.072, 8.084, 25.533], [0.685, 1.055, 21.68], [5.696, 4.584, 24.059], [0.448, 4.587, 24.056], [8.365, 6.333, 25.156], [3.444, 2.633, 19.824], [7.186, 2.7, 21.512], [5.374, 1.095, 18.195], [2.128, 6.404, 21.539], [7.627, 7.738, 19.906], [4.262, 4.583, 25.583], [5.696, 1.082, 24.06], [9.509, 1.086, 25.584], [2.117, 10.053, 16.96], [1.857, 9.835, 23.574], [3.125, 4.923, 17.951], [9.512, 4.585, 25.582], [0.778, 6.389, 20.05], [8.443, 8.014, 22.097], [9.828, 2.838, 23.766], [4.772, 3.412, 14.726], [0.7, 1.169, 15.137], [8.363, 9.833, 25.158], [9.833, 9.838, 23.769], [4.58, 2.833, 23.769], [7.418, 9.74, 21.424], [3.217, 0.982, 21.723], [7.106, 6.335, 23.573], [9.831, 6.335, 23.763], [5.694, 6.162, 20.047], [2.107, 2.74, 21.374], [3.164, 8.049, 21.413], [9.777, 1.306, 20.089], [8.362, 2.835, 25.159], [4.581, 9.832, 23.766], [7.108, 9.829, 23.575], [7.071, 4.587, 25.529], [1.821, 8.084, 25.526], [5.911, 8.012, 18.808], [1.857, 6.332, 23.57], [10.189, 4.623, 20.111], [0.636, 8.14, 21.982], [4.582, 6.333, 23.766], [0.445, 1.088, 24.059], [5.89, 1.062, 21.88], [9.169, 9.78, 20.22], [3.258, 4.789, 21.115], [4.658, 0.932, 20.146], [1.234, 5.428, 16.93], [9.513, 8.083, 25.579], [8.369, 1.042, 21.676], [0.448, 8.084, 24.054], [5.7, 8.082, 24.059], [3.112, 6.332, 25.155], [3.111, 2.834, 25.157], [4.261, 8.082, 25.583], [9.773, 7.896, 20.497], [3.113, 9.831, 25.157], [7.105, 2.833, 23.576], [7.068, 1.084, 25.529], [4.436, 4.34, 19.478], [5.983, 7.952, 21.971], [1.562, 7.377, 17.507], [8.742, 5.853, 20.93], [0.475, 1.052, 18.365], [6.448, 4.723, 21.947], [6.722, 6.465, 17.629], [7.755, 3.959, 18.07], [4.224, 4.336, 16.21], [0.558, 3.374, 16.899], [2.023, 6.033, 13.856], [6.776, 2.188, 17.857], [8.198, 9.038, 16.255], [2.315, 8.876, 18.219], [8.368, 4.155, 12.28], [5.932, 2.918, 19.972], [0.627, 6.004, 15.118], [4.92, 5.837, 15.89], [6.834, 9.161, 17.408], [1.217, 1.709, 16.84], [9.908, 5.455, 18.041], [5.303, 3.664, 17.614], [3.01, 7.182, 14.605], [4.225, 10.343, 12.16], [9.452, 10.073, 16.746], [6.611, 5.154, 10.296], [8.005, 4.942, 15.552], [8.153, 5.485, 17.147], [8.073, 1.396, 18.846], [3.993, 8.114, 18.247], [2.894, 2.144, 16.884], [7.032, 6.507, 21.451], [1.713, 5.585, 10.302]]}, "run_times": ["melt and quench of 2 cells with the learned potential PET-MAD, 64 runs (176 atoms): 2,266 to 5,828 s each on 4 vCPUs (AMD EPYC, Intel Xeon).", "r²SCAN relaxation, 126 runs (176 atoms): 113 to 816 s each on 16 vCPUs (AMD EPYC, Intel Xeon).", "HSE06 single point, 4 runs (176 atoms): 574 to 992 s each on 16 vCPUs (AMD EPYC, Intel Xeon).", "r²SCAN relaxation (176 atoms): 554 s on 16 vCPUs (AMD EPYC)."]}